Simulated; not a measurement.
{"formula": "YCo2NiGa4", "space_group": "R-3m", "property": "magnetic ordering temperature, exchange couplings and magnons", "method": {"name": "r²SCAN linear response, with a classical Monte Carlo", "program": "The DFT code and UppASD 6.0.2"}, "notes": ["The spins are turned slightly, with all the electrons free to relax, and the energy is mapped on E = −Σ J e·e over pairs of unit vectors, so a positive J favours parallel spins.", "The Curie–Weiss temperature is much rougher than an ordering temperature, and can have the wrong sign where couplings compete.", "A coupling's neighbours are the number of such pairs that an atom of its first site has, on average.", "The remaining notes are on the crystal's structure and ground state.", "r²SCAN puts the magnetic metals Cr, Fe and Co too low in energy beside many of their compounds, so one that has been made can seem unstable, most of all where that element is among its competing phases.", "r²SCAN can give a metal moments that are too large, or that the real one lacks, and can choose the wrong order."], "caution": "Some of these results are doubtful; see the notes after them.", "structure": {"cell": {"a": 4.044, "c": 25.611}, "sites": [["Y", "3a", 0, 0, 0], ["Co", "6c", 0, 0, 0.2309], ["Ni", "3b", 0, 0, 0.5], ["Ga", "6c", 0, 0, 0.1318], ["Ga", "6c", 0, 0, 0.4043]], "relaxed_in": "r²SCAN", "starting_structure": "a calculated one from the Alexandria database"}, "values": {"neel_temperature_K": 222, "mean_field_temperature_K": 353, "curie_weiss_temperature_K": -75, "model_keeps_the_order": true, "magnon_bandwidth_meV": 236, "fastest_magnon_speed_km_per_s": 86, "mean_spins_with_what_they_induce_μB": {"Co": 1.23}, "chief_couplings": [{"pair": "Co–Co", "distance_Å": 4.04, "neighbours": 4, "spins": "opposed", "J_meV": -12.3}, {"pair": "Co–Co", "distance_Å": 4.04, "neighbours": 5, "spins": "40% opposed", "J_meV": -7.8}, {"pair": "Co–Co", "distance_Å": 5.71, "neighbours": 3, "spins": "parallel", "J_meV": 14.9}, {"pair": "Co–Co", "distance_Å": 7.0, "neighbours": 12, "spins": "67% opposed", "J_meV": {"from": 0.7, "to": 3.5}}, {"pair": "Co–Co", "distance_Å": 7.02, "neighbours": 1, "spins": "parallel", "J_meV": 3.3}, {"pair": "Co–Co", "distance_Å": 7.02, "neighbours": 2, "spins": "parallel", "J_meV": 1.0}, {"pair": "Co–Co", "distance_Å": 8.09, "neighbours": 4, "spins": "parallel", "J_meV": 2.8}, {"pair": "Co–Co", "distance_Å": 8.09, "neighbours": 2, "spins": "parallel", "J_meV": 1.4}, {"pair": "Co–Co", "distance_Å": 8.11, "neighbours": 4, "spins": "half opposed", "J_meV": -3.4}, {"pair": "Co–Co", "distance_Å": 8.11, "neighbours": 2, "spins": "opposed", "J_meV": -1.6}, {"pair": "Co–Co", "distance_Å": 8.85, "neighbours": 6, "spins": "67% opposed", "J_meV": 1.5}]}, "ground_state": {"method": "r²SCAN", "program": "dft", "energy_above_hull_meV_per_atom": 84, "magnetic_order": "antiferromagnetic"}, "notes_on_the_results": {"notes": ["In this calculation it is a metal.", "All of one atom's couplings add up to: Co +94.6 meV. In such a sum each counts as positive where it favours this order. The model fades them out between 12 and 24 Å, and each sum is of the faded ones, though the chief couplings are given whole. Pairs that the crystal's symmetry relates have different couplings in this order, which no Heisenberg model on a rigid lattice would give. One cause may be that the order strains the cell, so that the pairs' lengths differ from those listed by up to 0.04 Å. The couplings are therefore averaged for all but the magnons, and then add up to: Co +91.2 meV. In the model, parallel spins lie 55 meV per spin above this order, with the structure held.", "In the model this order is stable against every small turn, so no spiral, canting or other order lies lower.", "Couplings that oppose this order cancel 45% of those that favour it. The Monte Carlo's figure is sensitive to errors in that share.", "The magnons are from linear spin-wave theory without anisotropy. The long waves' speed in the slowest direction couldn't be settled. The higher magnons would be broadened by the electrons' spin flips.", "The response is on a k-mesh of 360 points, with a smearing of 0.1 eV.", "A metal's distant couplings converge slowly. In our test on 142 metals of up to 16 atoms, by the force theorem, a k-mesh 1.5 times as fine, with the couplings faded out by 36 Å, changed the mean-field temperature by a median 1%. It changed those stiffnesses and magnon speeds that we would give as values by a median 3%, and one in ten by over 14%, and it reversed the order's stability against small turns in 9 of the metals.", "The remaining notes are on the crystal's structure and ground state.", "In its magnetic order, a distortion strains the crystal by up to 0.6%, which is averaged out in the structure that is given."]}, "run_times": {"this_property": ["r²SCAN single point (16 atoms, 60 k-points, spin-polarised, light settings): 24 s on 4 vCPUs (AMD EPYC).", "r²SCAN single point with exchange couplings (16 atoms, 360 k-points, spin-polarised): 7.8 min on 16 vCPUs (Intel Xeon).", "UppASD, classical Heisenberg Monte Carlo temperature scan with the model's ground state and spin waves (4 spins and 1,930 couplings per cell, supercells of some thousands of spins): 6.8 min on 2 vCPUs (AMD EPYC).", "Together these used 2.3 vCPU-hours."]}}